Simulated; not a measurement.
{"formula": "YAg2BiS4", "space_group": "P2/m", "property": "spin–orbit splittings at the band edges", "method": {"name": "r²SCAN with spin–orbit coupling", "program": "dft", "known_error": "In our tests on 11 semiconductors with no atom heavier than tellurium, r²SCAN's split-off energies were typically 5% under the measured ones (in Carrier and Wei, arXiv:cond-mat/0403409), while its gaps are usually too narrow, and its spin splittings have had only one test against measurement (Sakano et al., arXiv:1205.3005)."}, "notes": ["The bands, and so the gap, were made self-consistent with spin–orbit coupling, with no atom moved.", "The crystal has an inversion, which with time reversal keeps every level twofold, so no band's spins are split.", "Coordinates of k are in the reciprocal axes of the conventional cell.", "The remaining notes are on the crystal's structure and ground state.", "r²SCAN puts Cu's and Ag's filled d levels too high, so such a compound's gap is typically 0.6 to 1.1 eV too narrow, and can close.", "With spin–orbit coupling a gap in r²SCAN is usually too narrow, so it needn't be nearer the real one than the gap without."], "values": {"r²SCAN_gap_without_the_coupling_eV": 1.0, "r²SCAN_gap_with_the_coupling_eV": 0.74, "valence_top_at": "zone-boundary point k = (0, 0.5, 0)", "conduction_bottom_at": "zone-boundary point k = (0, 0, 0.5)", "valence_spin_splitting_meV": 0, "valence_spin_splitting_coefficient_α_eV_Å": 0, "conduction_spin_splitting_meV": 0, "conduction_spin_splitting_coefficient_α_eV_Å": 0}, "structure": {"cell": {"a": 6.665, "b": 4.013, "c": 6.997, "beta": 110.72}, "sites": [["Ag", "1a", 0, 0, 0], ["Ag", "1f", 0, 0.5, 0.5], ["Y", "1e", 0.5, 0.5, 0], ["Bi", "1g", 0.5, 0, 0.5], ["S", "2m", 0.2561, 0, 0.756], ["S", "2n", 0.2485, 0.5, 0.2413]], "relaxed_in": "r²SCAN", "starting_structure": "a calculated one from the Alexandria database"}, "ground_state": {"method": "r²SCAN", "program": "dft", "energy_above_hull_meV_per_atom": 26, "magnetic_order": "none"}, "notes_on_the_results": {"notes": ["Without the coupling, neither edge is a threefold level that lies clear of the other bands, so no split-off energy is given."]}, "run_times": {"this_property": ["r²SCAN+SOC single point with band energies (8 atoms, 54 k-points, with a search for the band edges over many further k-points): 6 s on 16 vCPUs (AMD EPYC)."]}}